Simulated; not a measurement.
{"formula": "ZrTaC2", "space_group": "R-3m", "property": "phonon-limited electrical resistivity", "method": {"name": "Harmonic phonons and their coupling to the electrons by linear response in r²SCAN, without spin–orbit coupling, and then the Boltzmann equation, whose result our own script scales to the converged plasma energy", "program": "dft", "known_error": "In our tests it gave 0.35 to 1.6 times the measured resistivities of 37 compounds, and typically 0.85 times."}, "notes": ["The mesh of phonons stands for a supercell 13 Å wide. The electrons' smearing of 0.4 eV, with which the phonons were calculated, can hide a weak charge-density wave. For the sums over the Fermi surface, the phonons and their coupling were interpolated onto a much denser mesh.", "The resistivity that is given without an axis is the inverse of the conductivity's mean over directions, the mean free path is a mean too, and the plasma energy a root mean square.", "Spin–orbit coupling is left out, which may matter with Ta.", "In our tests on 20 superconductors, λ in r²SCAN was typically 1.5 times the value inferred from experiment."], "caution": "Some of these results are doubtful; see the notes after them.", "values": {"resistivity_300K_microohm_cm": 17, "resistivity_by_axis_300K_microohm_cm": {"a": 18, "c": 16}, "resistivity_rise_300K_percent_per_K": 0.45, "resistivity_77K_microohm_cm": 1.9, "resistivity_of_8nm_wire_along_best_of_three_axes_300K_microohm_cm": 31, "current_weighted_mean_free_path_300K_nm": 6.2, "drude_lifetime_300K_fs": 7.2, "electronic_thermal_conductivity_by_wiedemann_franz_300K_W_per_m_K": 42, "plasma_energy_eV": 6.2, "plasma_energy_by_axis_eV": {"a": 6.1, "c": 6.5}, "root_mean_square_fermi_speed_1e6_m_per_s": 0.81, "states_of_both_spins_at_fermi_level_per_eV_per_atom": 0.27, "electron_phonon_coupling_lambda": 0.58, "transport_electron_phonon_coupling": 0.71, "phonon_energy_below_which_half_of_the_transport_coupling_lies_meV": 25, "phonon_energy_below_which_half_of_the_resistivity_at_77K_lies_meV": 16}, "structure": {"cell": {"a": 3.23, "c": 15.917}, "sites": [["Zr", "3a", 0, 0, 0], ["Ta", "3b", 0, 0, 0.5], ["C", "6c", 0, 0, 0.2452]], "relaxed_in": "r²SCAN", "starting_structure": "a calculated one from the Materials Project"}, "ground_state": {"method": "r²SCAN", "program": "dft", "energy_above_hull_meV_per_atom": 0, "magnetic_order": "none"}, "notes_on_the_results": {"notes": ["In μΩ cm, the resistivity is 1207 times the transport coupling, λ_tr, over the square of the plasma energy in eV, times 0.81 for how fully 300 K excites the phonons, and times 0.97 for the rest: the current favours the states that scatter least, and the bands change within kT of the Fermi level. The rise with temperature and the value at 77 K are by Ziman's formula, which at 77 K lay 10 to 80% above the full Boltzmann equation in our tests.", "The wire is a square one along c, the best of three directions at right angles, whose walls scatter every electron diffusely. Wires in other directions may differ: in our two tests on cubic metals, they gave up to 7% more in NiAl, and about twice as much in ReO₃.", "The mean free path isn't scaled to the converged plasma energy, and its convergence with the mesh for the Fermi surface wasn't checked. With an eighth of the points on the mesh for the Fermi surface, the resistivity comes out 1% lower, and the wire's differs by 1%. The full mesh's density of states is within 3% of the converged one. The phonons' own mesh wasn't refined."]}, "run_times": {"this_property": ["r²SCAN single point (4 atoms, 196 k-points): 4 s on 4 vCPUs (Intel Xeon Platinum 8488C).", "r²SCAN relaxation, 2 runs (4 atoms): 18 s (864 k-points, 4 steps) and 21 s (5,324 k-points, 3 steps) on 4 vCPUs.", "r²SCAN DFPT electron–phonon coupling with its ground state, Boltzmann resistivity and Eliashberg equations (4 atoms, 864 k-points, 32-point q-mesh, 16,384-point fine k- and q-mesh): 13 min on 16 vCPUs (Intel Xeon).", "Together these used 3.4 vCPU-hours."]}}